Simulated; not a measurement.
{"formula": "PdAg2Au", "space_group": "F-43m", "property": "orbital make-up of the electronic states", "method": {"name": "r²SCAN, with Löwdin's projections of the states", "program": "our DFT code", "known_error": "In our tests on 61 crystals, our DFT code and VASP agreed within 0.05 eV on a centre and 1 point on a share nine times in ten, but another choice of orbitals often changes a share by 10 to 60% of itself, and typically moves a centre by 0.1 eV, or by 0.3 for an early metal's d and 0.7 for a metal's p."}, "notes": ["Our DFT code projects the states on free atoms' orbitals, made orthogonal by Löwdin's method, and our own script averages over energy, so counts and shares are approximate.", "A shell's centre is the mean energy of the middle 80% of its filled states, over all its element's atoms, and its marks are the means around their 10% and 90% points. Its count includes its share of the bonds, so a formally empty shell has one too.", "Energies are from the Fermi level, and states are counted down to −12 eV. A shell may have gaps between its marks, so its centre is a mean and needn't be a level. Weight in a distant band can pull a mark far out, and the centre too.", "Densities of states are of both spins, and are converged to about 5%, except beside narrow peaks and in dips. Those at the Fermi level are averaged over about 0.1 eV, so beside a steep edge they take in its tail.", "These states are calculated without spin–orbit coupling, which would split Au 5d."], "caution": "Some of these results are doubtful; see the notes after them.", "values": {"filled_shells": {"Pd 4d": {"electrons_per_atom": 9.5, "centre_eV": -2.17, "lower_mark_eV": -4.9, "upper_mark_eV": -1.2}, "Ag 4d": {"electrons_per_atom": 9.9, "centre_eV": -4.52, "lower_mark_eV": -5.9, "upper_mark_eV": -2.8}, "Au 5d": {"electrons_per_atom": 9.8, "centre_eV": -4.15, "lower_mark_eV": -5.8, "upper_mark_eV": -2.1}}, "states_at_the_fermi_level_per_eV_per_atom": 0.26, "mean_states_per_eV_per_atom_in_ranges_from_the_fermi_level": {"−1.5 to 0 eV": 0.83, "−0.3 to 0 eV": 0.27, "0 to 0.3 eV": 0.26, "0 to 1.5 eV": 0.27}, "shares_at_the_fermi_level_percent": {"Pd 4d": 25, "Ag 4d": 8, "Au 5d": 6, "the rest": 61}, "states_at_the_fermi_level_per_eV_per_atom_of_its_element": {"Pd 4d": 0.27, "Ag 4d": 0.041, "Au 5d": 0.062}}, "structure": {"cell": {"a": 6.451}, "sites": [["Pd", "4a", 0, 0, 0], ["Ag", "4b", 0.5, 0.5, 0.5], ["Ag", "4c", 0.25, 0.25, 0.25], ["Au", "4d", 0.75, 0.75, 0.75]], "relaxed_in": "r²SCAN", "starting_structure": "a calculated one from the Open Quantum Materials Database"}, "ground_state": {"method": "r²SCAN", "program": "our DFT code", "energy_above_hull_meV_per_atom": 33, "magnetic_order": "none"}, "notes_on_the_results": {"notes": ["Within 1.5 eV of the Fermi level the density of states, per eV and atom and averaged over about 0.1 eV, is highest (3.19) at −1.40 eV. It stays above half of that from −1.58 to −1.23 eV, which reaches beyond those 1.5 eV. Within 1.5 eV of the Fermi level it is lowest (0.12) at −0.90 eV.", "The rest of the states lies in shells that aren't named, such as most elements' outer s, or in no orbital, as between the atoms. At the Fermi level it is so large that the named shells are a poor description. Most metals' empty p shells aren't projected on, so their neighbours' counts and shares take in part of that weight.", "The remaining notes are on the crystal's structure and ground state.", "The crystal lies 33 meV per atom above another structure of this formula, one from Alexandria in space group P4/mmm."]}, "run_times": {"this_property": ["Our DFT code, r²SCAN single point with density of states (4 atoms, 10×10×10 k-mesh, 18×18×18 k-mesh for the density of states): 33 s on 4 vCPUs (Intel Xeon)."]}}